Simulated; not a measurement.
{"formula": "AgTeS2Br", "space_group": "P2_1/m", "property": "relaxed structure and formation energy", "method": {"name": "r²SCAN+rVV10", "program": "dft", "known_error": "On layered crystals in our tests, it missed measured formation enthalpies by 0.08 eV per atom and volumes by 1.9% on average. Its competing phases and elements may have used any of our builds. Put on one zero, their energies agreed within 0.13 meV per atom in nine of ten, but about one magnetic run in fifty ended in another state."}, "notes": ["The values with spin–orbit coupling rest on a further run, with no atom moved. All the others leave it out.", "The hull is built from a list of measured and predicted phases of these elements, in the same method. Most of those were relaxed by a learned potential and then loosely by DFT, which in a few left the potential's cell as it was.", "In our tests the cohesive energies of 22 transition metals missed by 0.4 eV per atom on average, and a compound carries its elements' errors in proportion.", "A label such as S1 counts that element's sites, in the structure's order.", "Our list of phases has no other structure of this formula, so none was compared.", "r²SCAN+rVV10 puts Cu's and Ag's filled d levels too high, so such a compound's gap is typically 0.6 to 1.1 eV too narrow, and can close."], "caution": "Some of these results are doubtful; see the notes after them.", "structure": {"cell": {"a": 5.898, "b": 5.384, "c": 8.207, "beta": 102.69}, "sites": [["Ag", "2e", 0.1837, 0.25, 0.4331], ["Te", "2e", 0.1621, 0.25, 0.8893], ["S", "2e", 0.8613, 0.25, 0.0499], ["S", "2e", 0.9133, 0.25, 0.623], ["Br", "2e", 0.5113, 0.25, 0.2728]], "relaxed_in": "r²SCAN+rVV10", "before_relaxation": {"source": "a calculated one from the Alexandria database", "space_group": "P2_1/m", "cell": {"a": 6.285, "b": 5.482, "c": 8.03, "beta": 100.8}, "sites": [["Ag", "2e", 0.1728, 0.25, 0.4196], ["Te", "2e", 0.1545, 0.25, 0.8901], ["S", "2e", 0.8702, 0.25, 0.0599], ["S", "2e", 0.9166, 0.25, 0.6198], ["Br", "2e", 0.4969, 0.25, 0.2605]]}}, "values": {"formation_energy_eV_per_atom": -0.124, "energy_above_hull_meV_per_atom": 54, "cohesive_energy_eV_per_atom": 2.79, "band_gap_eV": 0.0, "states_at_fermi_level_per_eV_per_atom": 0.05, "unenhanced_sommerfeld_coefficient_mJ_per_K2_per_mol_of_atoms": 0.12, "density_g_per_cm3": 4.96, "volume_Å3_per_atom": 25.43, "magnetic_order": "none", "formation_energy_with_spin_orbit_eV_per_atom": -0.118, "band_gap_with_spin_orbit_eV": 0.0, "states_at_fermi_level_with_spin_orbit_per_eV_per_atom": 0.05, "dimensions_of_bonding": 2, "is_polar": false, "nearest_neighbours_Å": {"Te–S": 2.35, "Ag–S": 2.46, "Ag–Br": 2.57}, "neighbours": {"Ag": "4 S (1 at 2.46, 2 at 2.77 and 1 at 3.30 Å) and 1 Br at 2.57 Å", "Te": "4 S (1 at 2.35, 1 at 2.43 and 2 at 2.75 Å, the nearest two 97° apart)", "S1": "3 Te (1 at 2.43 and 2 at 2.75 Å) and 1 Ag at 3.30 Å", "S2": "1 Te at 2.35 Å and 3 Ag (1 at 2.46 and 2 at 2.77 Å)", "Br": "1 Ag at 2.57 Å"}, "shortest_distances_of_other_pairs_Å": {"Ag–Ag": 3.77}, "lowest_mixture_of_other_formulas": [{"formula": "AgTe2Br", "space_group": "P2_1/c", "share_of_atoms": 0.4, "formation_energy_eV_per_atom": -0.227, "structure_is_by_analogy": true}, {"formula": "S", "share_of_atoms": 0.4}, {"formula": "AgBr", "space_group": "Fm-3m", "share_of_atoms": 0.2, "formation_energy_eV_per_atom": -0.436, "structure_is_from": "the Materials Project"}], "energy_above_that_mixture_meV_per_atom": 54}, "notes_on_the_results": {"notes": ["DFT reaches this structure both by itself and after a learned potential has taken the relaxation's first steps. No distortion of lower symmetry was looked for, except any that an order of spins or orbitals brings, so the crystal may be unstable against one.", "The states at the Fermi level are averaged over about 0.1 eV. Its bands overlap so little that this average may be what gives it most of them, so they and the Sommerfeld coefficient are only rough.", "Through its 4 S and 1 Br, Ag shares edges with 2 Ag and 2 Te, and corners with 2 Ag (Ag–S–Ag 153°) and 2 Te. Through its 4 S, Te shares edges with 2 Ag and 2 Te, and corners with 2 Ag and 2 Te (Te–S–Te 157°).", "The strongest bonds, judged by their lengths, form layers, and the shortest contact between those is S–Br at 3.04 Å.", "The formation energy is relative to fcc Ag, trigonal Te, orthorhombic S₈ and solid Br₂.", "No moments survive from a start with parallel spins.", "It has no gap, as the valence and conduction bands overlap, by at least 0.04 eV.", "With spin–orbit coupling it has no gap, as the valence and conduction bands overlap by at least 0.04 eV. Without it there is none, as they overlap by at least 0.04 eV. The two overlaps come from different k-points, so a change in them needn't all be the coupling's."]}, "run_times": {"relaxation_and_ground_state": ["The learned potential PET-MAD, first guess at the structure, which DFT may not use (10 atoms): 14 s on 4 vCPUs (AMD EPYC).", "r²SCAN+rVV10 single point, 4 runs (10 atoms): from 13 s (48 k-points, light settings) to 19 s (48 k-points, spin-polarised, light settings) on 4 vCPUs (Intel Xeon), summing to 62 s.", "r²SCAN+rVV10 single point, 2 runs (10 atoms, 192 k-points): 8 to 9 s each on 16 vCPUs (Intel Xeon).", "r²SCAN+rVV10 relaxation, 5 runs (10 atoms): from 9 s (60 k-points, 7 steps) to 28 s (350 k-points, 5 steps) on 16 vCPUs (Intel Xeon), summing to 83 s.", "r²SCAN+rVV10 single point with band energies, 2 runs (10 atoms, 180 k-points): 7 s (bands at 38 k-points) and 17 s (bands at 263 k-points) on 16 vCPUs (Intel Xeon).", "r²SCAN+rVV10 single point with density of states (10 atoms, 72 k-points, 576-point k-mesh for the density of states): 12 s on 16 vCPUs (Intel Xeon).", "r²SCAN+rVV10+SOC single point with density of states (10 atoms, 72 k-points, 576-point k-mesh for the density of states): 28 s on 16 vCPUs (Intel Xeon).", "r²SCAN+rVV10+SOC single point with band energies (10 atoms, 72 k-points, bands at 16 k-points): 19 s on 16 vCPUs (Intel Xeon).", "Together these used 54 vCPU-minutes."]}}